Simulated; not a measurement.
{"formula": "Si2BP", "space_group": "I-42d", "property": "Pockels effect", "method": {"name": "r²SCAN perturbation theory for χ⁽²⁾, the Raman tensors, the Born charges and the vibrations at Γ, in a clamped cell at 0 K and at low optical frequency", "program": "The DFT code, with our own scripts for combining those by Veithen, Gonze and Ghosez's formula", "known_error": "The error of these figures isn't known, since our tests against measurement counted no such run."}, "caution": "Some of these results are doubtful; see the notes after them.", "structure": {"cell": {"a": 4.966, "c": 9.861}, "sites": [["Si", "8d", 0.2011, 0.25, 0.125], ["B", "4a", 0, 0, 0], ["P", "4b", 0, 0, 0.5]], "relaxed_in": "r²SCAN", "starting_structure": "a calculated one from the Alexandria database"}, "values": {"largest_r_pm_per_V": null, "largest_n3r_pm_per_V": null, "largest_n3r_over_the_permittivity_along_the_field_pm_per_V": null}, "ground_state": {"method": "r²SCAN", "program": "dft", "energy_above_hull_meV_per_atom": 38, "magnetic_order": "none"}, "notes_on_the_results": {"notes": ["This run failed a check, so its figures are only in these notes, as calculated, and aren't given as values. In r²SCAN the least direct gap is only 0.55 eV, under our limit of 0.7 eV, below which a response of third order depends strongly on the gap, and may not be converged.", "The electrons' response keeps r²SCAN's own gap, which is about 0.6 eV on its k-mesh, though a mesh can miss the band edges. The cell is clamped, as above its acoustic resonances, so the part that a piezoelectric strain adds is left out.", "r in pm/V, with its electrons' and its ions' parts in brackets, and x, y and z along a, b and c: r₄₁ = +0.87 (+1.33, −0.45), r₆₃ = +0.80 (+1.27, −0.47), and symmetry gives the rest.", "The largest coefficient for any polarisation of the light and direction of the field is 0.98 pm/V, for light polarised at θ = 53° from z and φ = 45° from x, and a field at θ = 59° from z and φ = 45° from x. The clamped permittivity along that field is 11.9.", "Of that coefficient, taken as positive, the electrons give +1.51 pm/V and the ions −0.53. The ions' largest parts come from the vibrations at 733 cm⁻¹ (−0.17 pm/V, with its kinetic energy 79% on B and 21% on Si), 653 cm⁻¹ (−0.11 pm/V, with 85% on B and 13% on Si) and 764 cm⁻¹ (−0.09 pm/V, with 76% on B and 24% on Si).", "The electrons' refractive index n at low frequency is 3.238 for light polarised across c and 3.162 along it. A field E changes the refractive index n by −n³rE/2.", "The product n³r reaches 32.5 pm/V, for about the same light and field as r.", "The ratio of n³r to the clamped permittivity along the field reaches 2.75 pm/V, for about the same light and field as r.", "The remaining notes are on the crystal's structure and ground state.", "At its size, the gap in r²SCAN is typically 20 to 40% too narrow, by our tests, and can be under half the real one."]}, "run_times": {"this_property": ["r²SCAN DFPT Raman tensors and χ⁽²⁾ with their ground state (8 atoms, 5×5×5 k-mesh, 9×9×9 k-mesh for the density and further k-points of its own for the field's response): 88 s on 16 vCPUs (AMD EPYC).", "r²SCAN DFPT Γ-point phonons, permittivity and Born charges with their ground state (8 atoms, 400 k-points, further k-points of its own for the field's response): 25 s on 16 vCPUs (AMD EPYC).", "Together these used 30 vCPU-minutes."]}}